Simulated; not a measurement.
{"formula": "RbNpPo2", "space_group": "R-3m", "property": "relaxed structure and formation energy", "method": {"name": "r²SCAN+rVV10", "program": "dft", "known_error": "On compounds of Pa to Cm in our tests, with or without rVV10, it missed over 50 measured formation enthalpies by 0.07 to 0.08 eV per atom and 147 volumes by 2.2% on average."}, "notes": ["Three compounds that might be among its lowest competing phases, Np₅Po₃ (structure by analogy, space group P6_3/mcm, with 16 atoms in its primitive cell), Np₃Po₄ (structure by analogy, space group I-43d, with 14 atoms in its primitive cell) and Np₂Po₃ (structure by analogy, space group I-42d, with 40 atoms in its primitive cell), went uncalculated, so the energy above the hull may be too low.", "DFT took every step of the relaxation. No distortion of lower symmetry was looked for, except any that an order of spins or orbitals brings, so the crystal may be unstable against one.", "The hull is built from a list of measured and predicted phases of these elements, in the same method. Most of those were relaxed by a learned potential and then loosely by DFT, which in a few left the potential's cell as it was.", "In our tests the cohesive energies of Th to Cm missed by up to 1 eV per atom.", "Without spin–orbit coupling, which lowers free atoms of Tl, Pb, Bi and Po, the cohesive energy is too high.", "The density takes Po's mass number as 209.", "Our list of phases has no other structure of this formula, so none was compared.", "Nearly all the compounds of Po from which the hull is built are copies of like elements' compounds, so a missing competing phase is likelier than usual.", "A partly filled 5f shell has several states in r²SCAN, and a calculation can end in one that is up to 0.1 eV per atom above the lowest, with another gap and another ranking of the magnetic orders.", "The moments on neptunium are the spins alone, without the orbital moment, which opposes the spin and is usually as large or larger. The real moments on neptunium, and their order, may be quite different, or they may vanish.", "With moments on an open 5f shell, the gap in r²SCAN+rVV10 was typically one to two thirds of HSE06's in our tests, both without spin–orbit coupling, which may narrow them.", "r²SCAN+rVV10 can choose the wrong magnetic order, or give one to a crystal that really has none."], "caution": "Some of these results are doubtful; see the notes after them.", "values": {"formation_energy_eV_per_atom": -1.157, "energy_above_hull_meV_per_atom": 0, "cohesive_energy_eV_per_atom": 3.82, "band_gap_eV": 1.13, "gap_is_direct": true, "least_direct_gap_eV": 1.13, "density_g_per_cm3": 7.43, "volume_Å3_per_atom": 41.38, "magnetic_order": "antiferromagnetic", "kind_of_order_is_decided_in_this_method": true, "net_moment_μB_per_formula_unit": 0.0, "dimensions_of_bonding": 3, "is_polar": false, "nearest_neighbours_Å": {"Np–Po": 3.26, "Rb–Po": 3.7}, "neighbours": {"Rb": "6 Po at 3.70 Å [octahedron, angles 79 to 101°]", "Np": "6 Po at 3.26 Å [octahedron]", "Po": "3 Np at 3.26 Å and 3 Rb at 3.70 Å"}, "lowest_mixture_of_other_formulas": [{"formula": "Rb2Np3Po6", "space_group": "C2/m", "share_of_atoms": 0.589, "formation_energy_eV_per_atom": -1.046, "structure_is_by_analogy": true}, {"formula": "Rb2Po", "space_group": "Pnma", "share_of_atoms": 0.214, "formation_energy_eV_per_atom": -1.068, "structure_is_by_analogy": true}, {"formula": "Np5Po6", "space_group": "C2/m", "share_of_atoms": 0.196, "formation_energy_eV_per_atom": -0.937, "structure_is_by_analogy": true}], "energy_above_that_mixture_meV_per_atom": -128}, "structure": {"cell": {"a": 4.713, "c": 25.816}, "sites": [["Rb", "3a", 0, 0, 0], ["Np", "3b", 0, 0, 0.5], ["Po", "6c", 0, 0, 0.2364]], "relaxed_in": "r²SCAN+rVV10", "before_relaxation": {"source": "a guess, made by putting other elements into another crystal's structure, with its cell estimated from like compounds, by learned potentials and a fit to DFT's volumes", "space_group": "R-3m", "cell": {"a": 4.757, "c": 26.465}, "sites": [["Rb", "3a", 0, 0, 0], ["Np", "3b", 0, 0, 0.5], ["Po", "6c", 0, 0, 0.2348]]}}, "notes_on_the_results": {"notes": ["Spin–orbit coupling is strong in Po, and we haven't tested its effect on these compounds' formation energies. In those of the next element, At, that was about 0.2 eV for each At atom.", "The formation energy is relative to bcc Rb, α-Np and simple cubic Po.", "The relaxed crystal is itself among the listed phases, one built by analogy with a form of RbNpTe₂.", "Polonium and neptunium have no stable isotopes, so this crystal is radioactive.", "In its magnetic order, a distortion strains the crystal by up to 0.3%, which is averaged out in the structure that is given.", "Its gap is called direct or indirect in the zone of the magnetic cell, which is twice as large as the crystal's primitive cell and folds its bands. The calculation leaves out spin–orbit coupling, which may narrow or close its gap. In our tests on 27 insulators with polonium, it took 0.7 eV off the gap in the median, and up to 1.5.", "Its bands and formation energy have no values with spin–orbit coupling, since the further runs for that didn't find the crystal's gap again, even without the coupling. In r²SCAN+rVV10 their gaps are 0.65 eV with it and 1.06 eV without it, on their own k-mesh."]}, "run_times": {"relaxation_and_ground_state": ["r²SCAN+rVV10 single point, 4 runs (spin-polarised): from 39 s (4 atoms, 256 k-points, light settings) to 68 s (8 atoms, 121 k-points, light settings) on 4 vCPUs (Intel Xeon), summing to 3.1 min.", "r²SCAN+rVV10 single point, 4 runs (spin-polarised, light settings): from 16 s (8 atoms, 128 k-points) to 68 s (16 atoms, 64 k-points) on 16 vCPUs (Intel Xeon), summing to 2.7 min.", "r²SCAN+rVV10 relaxation, 5 runs (spin-polarised): from 2.2 min (4 atoms, 256 k-points, 14 steps) to 7.9 min (4 atoms, 2,048 k-points, 13 steps) on 16 vCPUs (Intel Xeon), summing to 24 min.", "r²SCAN+rVV10 relaxation (16 atoms, 512 k-points, spin-polarised, 6 steps): 3.9 h on 32 vCPUs (Intel Xeon).", "r²SCAN+rVV10 relaxation, with its SCF unconverged (16 atoms, 512 k-points, spin-polarised): 52 min on 16 vCPUs (Intel Xeon).", "r²SCAN+rVV10 single point with band energies, 2 runs (8 atoms, 120 k-points, spin-polarised): 25 s (bands at 10 k-points) and 43 s (bands at 88 k-points) on 16 vCPUs (AMD EPYC).", "r²SCAN+rVV10 single point with band energies (8 atoms, 24 k-points, bands at 12 k-points, spin-polarised): 8.0 min on 4 vCPUs (Intel Xeon).", "r²SCAN+rVV10+SOC single point with band energies, 2 runs (8 atoms, 24 k-points): 7.3 min (bands at 12 k-points) and 17 min (with a search for the band edges over many further k-points) on 16 vCPUs (Intel Xeon).", "Together these used 153 vCPU-hours."]}}